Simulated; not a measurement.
{"material": "amorphous SiO₂/largely crystalline HfO₂ with an oxide layer of 75% La and 25% Al", "family": "dipole layers between amorphous silica and largely crystalline hafnia", "design": {"dopant": "La", "codopant": "Al", "share": 25}, "added_cations_1e14_per_cm2": {"Al": 1.81, "La": 5.44}, "method": "Learned potentials made this structure. NEP89 quenched the two films, and PET-MAD relaxed them, and then, with every mass set to 25 u, melted the middle of the stack at 5000 K, held it at 3200 K for 4.5 ps, cooled it to 1400 K in 9 ps and then to 100 K, and relaxed it. r²SCAN at 500 eV (PAW, Γ point, dipole correction) then relaxed it for up to 12 steps, towards 0.12 eV/Å. Atoms tagged 0 stayed where the potentials put them, and those tagged 2 moved as one body. The undoped stacks' and crystalline oxides' values were calculated beforehand in the DFT code, with the same PAW files. A threshold shift is the vacuum step of a blank, which is the same stack with a layer of HfO₂, less this stack's.", "check_against_measurements": "This method missed its check: for six elements, differences between mean shifts were 0.32 V off, where 0.25 was allowed and predicting no change gives 0.44. That supports a large change's direction, and not its size. The other quantities are unchecked. Measured with Al alone, in other stacks: +40 mV for each 10¹⁴/cm² (Suarez-Segovia et al., IEEE Electron Device Letters), and +0.12 V for 0.56 nm of its oxide (Zheng et al., IEEE Transactions on Electron Devices, 2022).", "limits": "There is no silicon channel, gate metal or fixed charge, and the layer was put at the interface by hand. The potentials have no explicit long-range electrostatics. PET-MAD's energies favour large dipoles more than r²SCAN's do, so it probably exaggerates differences between layers. The slab's free faces can set its gap. The melt's height is fixed by an assumed volume for each oxide, which the added thickness mostly repeats.", "note": "This is one small glass. Its step scatters from glass to glass by 0.6 to 1.2 V, depending on the layer, so only the mean of many is a prediction. A state's shares are as the DFT code divides it among the atoms, and another division would give other shares.", "zero_of_the_shifts": "The blank only adds HfO₂ to HfO₂, which should shift nothing, yet its vacuum step lies 0.26 ± 0.05 V from that of the stack with no layer, for an unknown cause. So the zero of these shifts is unsure by about that much, and those from the blank were mostly more negative than the measured ones.", "threshold_shift_of_all_cells_V": {"mean": -0.486, "standard_error": 0.073, "cells": 128, "mean_from_the_stack_with_no_layer": -0.221}, "r2SCAN": {"vacuum_step_hafnia_less_silica_eV": -0.593, "slab_gap_eV": 4.436, "highest_filled_state_shares": {"O": 0.95, "Si": 0.0, "Hf": 0.04, "La": 0.01, "Al": 0.0}, "lowest_empty_state_shares": {"O": 0.38, "Si": 0.0, "Hf": 0.61, "La": 0.0, "Al": 0.0}, "threshold_shift_V": -0.155, "largest_force_left_eV_per_angstrom": 0.073, "dopants": {"Al": {"effective_coordination_number": 4.46, "oxygen_bond_angstrom": 1.799, "share_of_its_oxygens_on_Si": 0.33, "share_of_its_oxygens_on_Hf": 0.67}, "La": {"effective_coordination_number": 5.08, "oxygen_bond_angstrom": 2.399, "share_of_its_oxygens_on_Si": 0.4, "share_of_its_oxygens_on_Hf": 0.68}}, "Si_O_Si_bridges": 42, "oxygens_on_one_Si": 13, "O_O_bonds": 0}, "structure_from_the_learned_potentials": {"cell_angstrom": [10.5, 10.5, 29.0], "elements": "O Si Si O Si Si O O O O O O O O Si Si O Si O O Si O Si O O O O O O O O O Si Si Si Si O Si O O O O O O O O O Si Si Si O O Si O Si Si Si O O Si O Si O O O O O O O O Si O O O O Hf O Hf Hf O O Hf O O Hf O O O O O O O O O Hf O O O O Hf Hf O Hf Hf Hf O O Hf O Hf O O Hf Hf Hf O Hf O Hf Hf O Hf O O O O O O O O O O O O Hf O O Hf O O Hf Hf O O O La O La Al La O O O La La O O Al O O O O O La", "tags": "00111101010010011110101010000111100000111001111110000100010111100000100121211221211121122222111212121221122221222221121211111112212111122221121211111111111111111111", "positions_angstrom": [[3.792, 8.636, 7.554], [7.759, 6.128, 5.821], [9.63, 1.052, 9.313], [3.897, 9.553, 13.448], [10.499, 8.786, 8.83], [2.516, 10.306, 13.789], [2.529, 9.743, 5.624], [6.587, 0.766, 10.189], [0.84, 8.974, 7.428], [9.767, 7.347, 8.858], [9.82, 1.981, 7.956], [0.315, 0.647, 5.936], [2.876, 1.261, 14.425], [5.934, 2.507, 5.53], [5.158, 8.145, 8.295], [7.899, 0.729, 13.38], [7.632, 3.78, 11.63], [3.141, 1.412, 8.919], [6.309, 7.968, 13.834], [5.305, 6.587, 7.912], [1.583, 10.409, 10.78], [7.894, 6.068, 7.432], [5.017, 6.613, 10.672], [7.062, 10.428, 5.484], [8.8, 1.994, 10.318], [6.581, 5.103, 5.372], [7.075, 1.338, 7.682], [5.059, 8.904, 5.247], [7.426, 7.683, 5.412], [5.038, 8.085, 9.904], [4.129, 5.488, 9.802], [4.105, 2.537, 16.986], [7.9, 5.308, 11.147], [0.003, 4.905, 5.959], [1.467, 10.311, 6.709], [2.9, 5.617, 5.754], [6.392, 8.9, 7.552], [5.436, 4.038, 5.838], [5.405, 1.391, 18.846], [4.312, 6.834, 12.103], [6.309, 3.031, 9.692], [0.161, 3.307, 5.806], [8.515, 2.015, 5.633], [6.555, 6.101, 10.731], [1.608, 9.528, 14.936], [1.0, 9.029, 10.108], [2.707, 2.881, 9.37], [7.224, 2.262, 10.899], [6.068, 1.598, 8.915], [7.073, 1.446, 6.064], [10.377, 5.223, 7.558], [4.625, 1.343, 8.262], [3.629, 8.592, 5.918], [8.858, 5.06, 9.751], [6.535, 8.962, 5.913], [9.963, 1.967, 6.336], [4.356, 5.309, 8.177], [3.016, 0.34, 10.164], [9.2, 5.596, 5.238], [4.198, 2.453, 18.617], [1.625, 10.403, 12.386], [7.485, 8.99, 14.102], [9.389, 10.006, 8.92], [1.372, 5.433, 5.286], [4.016, 4.548, 5.166], [2.956, 5.472, 7.379], [5.168, 4.098, 7.453], [2.117, 0.875, 7.783], [0.547, 1.091, 10.196], [3.246, 7.139, 5.346], [9.157, 5.873, 8.411], [7.049, 1.661, 12.43], [4.298, 7.378, 23.834], [4.161, 3.718, 19.679], [0.8, 10.192, 23.789], [6.26, 10.264, 19.765], [2.84, 1.572, 18.975], [0.8, 3.572, 22.299], [4.3, 8.824, 22.312], [4.331, 6.315, 19.892], [6.052, 4.987, 21.817], [2.554, 5.346, 19.438], [7.91, 3.843, 20.198], [0.873, 3.889, 15.012], [4.299, 3.572, 22.301], [9.101, 1.51, 14.109], [6.388, 3.89, 18.108], [6.052, 10.237, 21.827], [0.799, 4.938, 23.774], [7.798, 10.192, 23.788], [7.802, 4.939, 23.774], [2.55, 4.986, 21.818], [7.772, 1.111, 19.83], [0.661, 9.01, 20.254], [0.807, 2.463, 18.567], [7.797, 2.134, 23.83], [0.936, 6.461, 19.88], [7.797, 7.379, 23.832], [6.246, 9.226, 18.073], [6.049, 6.234, 23.404], [9.616, 5.217, 19.717], [4.298, 2.132, 23.832], [0.8, 8.826, 22.314], [6.192, 5.225, 19.528], [9.46, 10.39, 19.723], [2.55, 2.457, 22.016], [9.55, 7.711, 22.022], [7.8, 8.825, 22.312], [9.548, 10.238, 21.832], [4.528, 7.816, 18.376], [6.049, 7.711, 22.021], [2.549, 10.238, 21.829], [9.549, 6.233, 23.404], [9.548, 0.99, 23.413], [2.549, 6.234, 23.404], [1.153, 1.679, 16.71], [0.173, 5.133, 16.499], [0.8, 2.134, 23.828], [7.838, 2.566, 18.368], [6.049, 0.987, 23.41], [0.731, 0.98, 20.011], [2.302, 10.219, 19.697], [5.91, 6.526, 17.887], [8.779, 5.903, 12.313], [9.624, 1.322, 18.2], [2.883, 6.702, 17.793], [4.117, 8.961, 16.713], [9.549, 2.459, 22.018], [4.304, 10.19, 23.786], [9.611, 3.858, 18.119], [4.301, 4.938, 23.774], [1.836, 4.172, 17.738], [0.858, 3.856, 20.155], [9.641, 9.09, 18.14], [2.425, 8.009, 16.093], [9.55, 4.986, 21.816], [6.048, 2.458, 22.017], [7.798, 3.573, 22.299], [2.55, 7.712, 22.022], [1.103, 6.582, 15.506], [2.556, 2.814, 15.636], [2.549, 0.989, 23.411], [7.851, 9.095, 20.256], [0.8, 7.378, 23.833], [4.248, 9.284, 19.992], [5.455, 0.454, 16.355], [8.958, 5.199, 15.594], [9.85, 0.27, 16.103], [0.486, 7.925, 18.791], [9.291, 4.026, 13.617], [8.335, 9.705, 12.868], [6.813, 0.031, 14.461], [7.465, 1.399, 16.787], [7.957, 7.395, 17.272], [2.314, 5.482, 13.544], [3.555, 7.196, 14.664], [0.765, 4.211, 12.09], [4.599, 7.957, 13.486], [3.536, 4.074, 14.499], [10.105, 6.538, 17.93], [8.438, 8.702, 15.364], [7.936, 6.291, 19.498], [1.819, 9.007, 18.09], [0.755, 3.696, 10.059]]}, "structure_after_r2SCAN": {"cell_angstrom": [10.5, 10.5, 29.0], "elements": "O Si Si O Si Si O O O O O O O O Si Si O Si O O Si O Si O O O O O O O O O Si Si Si Si O Si O O O O O O O O O Si Si Si O O Si O Si Si Si O O Si O Si O O O O O O O O Si O O O O Hf O Hf Hf O O Hf O O Hf O O O O O O O O O Hf O O O O Hf Hf O Hf Hf Hf O O Hf O Hf O O Hf Hf Hf O Hf O Hf Hf O Hf O O O O O O O O O O O O Hf O O Hf O O Hf Hf O O O La O La Al La O O O La La O O Al O O O O O La", "tags": "00111101010010011110101010000111100000111001111110000100010111100000100121211221211121122222111212121221122221222221121211111112212111122221121211111111111111111111", "positions_angstrom": [[3.792, 8.636, 7.554], [7.759, 6.128, 5.821], [9.645, 1.026, 9.306], [3.959, 9.303, 13.332], [10.496, 8.778, 8.822], [2.611, 10.073, 13.735], [2.529, 9.743, 5.624], [6.586, 0.723, 10.178], [0.84, 8.974, 7.428], [9.763, 7.344, 8.845], [9.82, 1.981, 7.956], [0.315, 0.647, 5.936], [3.049, 0.973, 14.417], [5.934, 2.507, 5.53], [5.158, 8.145, 8.295], [7.974, 0.536, 13.282], [7.625, 3.732, 11.611], [3.147, 1.392, 8.922], [6.406, 7.74, 13.66], [5.305, 6.587, 7.912], [1.6, 10.359, 10.771], [7.894, 6.068, 7.432], [5.053, 6.553, 10.633], [7.062, 10.428, 5.484], [8.806, 1.963, 10.295], [6.581, 5.103, 5.372], [7.075, 1.338, 7.682], [5.059, 8.904, 5.247], [7.426, 7.683, 5.412], [5.045, 8.047, 9.904], [4.149, 5.437, 9.785], [4.253, 2.173, 16.883], [7.914, 5.262, 11.152], [0.003, 4.905, 5.959], [1.467, 10.311, 6.709], [2.9, 5.617, 5.754], [6.392, 8.9, 7.552], [5.436, 4.038, 5.838], [5.527, 0.949, 18.721], [4.329, 6.667, 12.053], [6.311, 2.996, 9.699], [0.161, 3.307, 5.806], [8.515, 2.015, 5.633], [6.597, 6.07, 10.677], [1.707, 9.24, 14.842], [1.0, 8.986, 10.097], [2.731, 2.866, 9.364], [7.238, 2.213, 10.89], [6.066, 1.576, 8.92], [7.073, 1.446, 6.064], [10.377, 5.223, 7.558], [4.625, 1.343, 8.262], [3.629, 8.592, 5.918], [8.879, 5.05, 9.75], [6.535, 8.962, 5.913], [9.963, 1.967, 6.336], [4.356, 5.309, 8.177], [3.024, 0.304, 10.146], [9.2, 5.596, 5.238], [4.346, 2.038, 18.506], [1.676, 10.296, 12.371], [7.59, 8.759, 13.918], [9.385, 9.992, 8.893], [1.372, 5.433, 5.286], [4.016, 4.548, 5.166], [2.956, 5.472, 7.379], [5.168, 4.098, 7.453], [2.117, 0.875, 7.783], [0.555, 1.039, 10.198], [3.246, 7.139, 5.346], [9.157, 5.873, 8.411], [7.15, 1.574, 12.413], [4.456, 6.942, 23.686], [4.298, 3.281, 19.583], [0.958, 9.756, 23.641], [6.41, 9.824, 19.62], [2.982, 1.154, 18.827], [0.958, 3.136, 22.151], [4.458, 8.388, 22.164], [4.513, 5.897, 19.741], [6.21, 4.551, 21.669], [2.718, 4.953, 19.303], [8.078, 3.42, 20.051], [0.971, 3.594, 14.873], [4.457, 3.136, 22.153], [9.18, 1.282, 14.036], [6.51, 3.449, 17.994], [6.21, 9.801, 21.679], [0.957, 4.502, 23.626], [7.955, 9.756, 23.64], [7.96, 4.503, 23.626], [2.708, 4.55, 21.67], [7.904, 0.682, 19.689], [0.819, 8.588, 20.109], [0.961, 2.054, 18.447], [7.955, 1.698, 23.682], [1.098, 6.056, 19.742], [7.955, 6.943, 23.684], [6.409, 8.807, 17.914], [6.207, 5.798, 23.256], [9.775, 4.821, 19.583], [4.456, 1.696, 23.684], [0.958, 8.39, 22.166], [6.362, 4.812, 19.382], [9.601, 9.975, 19.588], [2.708, 2.021, 21.869], [9.708, 7.275, 21.874], [7.958, 8.389, 22.165], [9.706, 9.802, 21.684], [4.72, 7.393, 18.222], [6.207, 7.275, 21.873], [2.707, 9.802, 21.682], [9.707, 5.797, 23.256], [9.706, 0.554, 23.265], [2.707, 5.798, 23.256], [1.245, 1.372, 16.557], [0.329, 4.778, 16.399], [0.958, 1.698, 23.68], [7.999, 2.162, 18.257], [6.207, 0.551, 23.263], [0.891, 0.552, 19.875], [2.455, 9.805, 19.556], [6.09, 6.098, 17.722], [8.768, 5.828, 12.346], [9.774, 0.941, 18.111], [3.023, 6.347, 17.686], [4.241, 8.621, 16.623], [9.706, 2.023, 21.87], [4.462, 9.754, 23.638], [9.772, 3.478, 17.966], [4.458, 4.502, 23.626], [2.002, 3.796, 17.578], [1.014, 3.449, 20.007], [9.768, 8.696, 17.997], [2.522, 7.716, 16.01], [9.708, 4.55, 21.668], [6.206, 2.022, 21.87], [7.956, 3.137, 22.151], [2.708, 7.276, 21.874], [1.231, 6.269, 15.416], [2.689, 2.556, 15.578], [2.707, 0.553, 23.264], [8.003, 8.67, 20.113], [0.958, 6.942, 23.685], [4.402, 8.842, 19.841], [5.549, 0.087, 16.245], [9.075, 4.952, 15.557], [9.939, -0.047, 15.978], [0.624, 7.533, 18.652], [9.328, 3.845, 13.55], [8.415, 9.536, 12.7], [6.885, -0.222, 14.306], [7.62, 0.991, 16.683], [8.121, 6.992, 17.064], [2.434, 5.226, 13.466], [3.688, 6.927, 14.604], [0.751, 4.141, 12.002], [4.683, 7.734, 13.43], [3.647, 3.798, 14.427], [10.246, 6.163, 17.824], [8.533, 8.436, 15.178], [8.091, 5.875, 19.36], [1.912, 8.649, 17.922], [0.756, 3.68, 9.969]]}, "run_times": ["melt and quench of 2 cells with the learned potential PET-MAD, 64 runs (164 atoms): 2,437 to 4,564 s each on 4 vCPUs (AMD EPYC, Intel Xeon).", "r²SCAN relaxation, 128 runs (164 atoms): 139 to 1,220 s each on 16 vCPUs (AMD EPYC, Intel Xeon).", "HSE06 single point, 4 runs (164 atoms): 522 to 1,167 s each on 16 vCPUs (AMD EPYC, Intel Xeon)."]}